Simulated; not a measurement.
{"formula": "NdIr2", "space_group": "Fd-3m", "property": "relaxed structure and ground state", "method": {"name": "BLYP", "program": "our DFT code", "in_general": "The crystal is relaxed with density functional theory in our DFT code, a plane-wave PAW code, using BLYP, a GGA functional, with spin. DFT starts from a learned potential's guess (PET-MAD or PET-OMat) where that lies near the starting structure, and from the starting structure too where the guess goes far. A few collinear magnetic orders are tried wherever a moment survives, and the relaxation keeps the starting symmetry unless such an order lowers it. All this is at 0 K, for perfectly ordered crystals, without zero-point energy, spin–orbit coupling, a Hubbard U or long-range dispersion forces.", "caveats": ["Holding 4f in the core can leave false steps in formation energy against La and Lu, which keep it in the valence. We haven't measured them in BLYP. A frozen 4f shell overstates the lanthanides' contraction. In our r²SCAN tests against measured cells, insulators' volumes were typically 2% too large with Pr or Nd and 1 to 2% too small with Dy to Tm, against 0.5% too large with Y, La or Lu.", "Our PAW files hold the 4f electrons of Nd in the core, as those of a trivalent ion, so its 4f moments and levels are left out unless a method treats that shell by name."]}, "notes": ["Nd is calculated as trivalent, with its 4f electrons held in the core, so their moment and levels are left out. Its PAW file is pslibrary's, regenerated by Quantum ESPRESSO 7.5's atomic code with an added f projector that was set by agreement with VASP.", "Holding 4f in the core can leave false steps in formation energy against La and Lu, which keep it in the valence. We haven't measured them in BLYP. A frozen 4f shell overstates the lanthanides' contraction. In our r²SCAN tests against measured cells, insulators' volumes were typically 2% too large with Pr or Nd and 1 to 2% too small with Dy to Tm, against 0.5% too large with Y, La or Lu."], "values": {"volume_Å3_per_atom": 19.95, "density_g_per_cm3": 14.67, "formation_energy_eV_per_atom": -0.793, "band_gap_eV": 0.0, "magnetic_order_without_4f_moments": "none"}, "structure": {"origin_choice": 2, "cell": {"a": 7.823}, "sites": [["Nd", "8a", 0.125, 0.125, 0.125], ["Ir", "16d", 0.5, 0.5, 0.5]], "relaxed_in": "BLYP", "starting_structure": "a measured one from the Crystallography Open Database", "before_relaxation": {"space_group": "Fd-3m", "origin_choice": 2, "cell": {"a": 7.605}, "sites": [["Nd", "8a", 0.125, 0.125, 0.125], ["Ir", "16d", 0.5, 0.5, 0.5]]}}, "measured": ["Measured at an unlisted temperature: a = 7.605 Å (Lawrence et al., Physical Review B 29, 568, 1984; COD 1538594). The relaxed volume is 8.8% larger."], "notes_on_the_results": {"notes": ["Relaxed NdIr₂: space group Fd-3m, 6 atoms in the primitive cell, 19.95 Å³ per atom, 14.67 g/cm³", "Neighbours: Nd has 12 Ir at 3.24 Å and 4 Nd at 3.39 Å. Ir has 6 Ir at 2.77 Å and 6 Nd at 3.24 Å [icosahedron].", "Formation energy: −0.793 eV per atom, from double hcp Nd (space group P6_3/mmc) and fcc Ir (space group Fm-3m).", "Magnetism: no moments. No lower state came from starting with parallel spins. Nd's 4f moment is left out, since its 4f electrons are held in the core.", "Band gap (BLYP): none, so it is a metal. The density of states at the Fermi level, averaged over about 0.1 eV, is 0.46 per eV per atom."]}, "run_times": {"this_calculation": ["Our DFT code, BLYP single point, 5 runs (6 atoms): from 2 s (7×7×7 k-mesh, light settings) to 4 s (7×7×7 k-mesh, spin-polarised, light settings) on 4 vCPUs (AMD EPYC), summing to 14 s.", "Our DFT code, BLYP relaxation (6 atoms, 7×7×7 k-mesh, 5 steps): 6 s on 4 vCPUs (AMD EPYC).", "Our DFT code, BLYP single point with band energies (6 atoms, 7×7×7 k-mesh, bands at 72 k-points): 4 s on 4 vCPUs (AMD EPYC).", "Together these used 96 vCPU-seconds."]}}